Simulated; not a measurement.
{"formula": "AsF3", "space_group": "Pna2_1", "property": "refractive index and optical absorption", "method": {"name": "r²SCAN+rVV10 by independent particles, moved to HSE06's gap, without excitons, local fields, phonons or spin–orbit coupling", "program": "dft", "known_error": "In our tests on three crystals of molecules or rare-gas atoms the refractive index was 6 to 9% too high, partly because their relaxed cells are denser than the measured ones."}, "notes": ["The onsets rest on HSE06's gap, which is too narrow in such crystals, and leave out excitons, which lower a real edge and so take back much of that error, or reverse it. In our two tests, that gap lay 0.3 and 0.4 eV above the measured edge of absorption.", "The remaining notes are on the crystal's structure and ground state.", "In a crystal of molecules, the gap in r²SCAN+rVV10 was typically 35 to 45% narrower than by G₀W₀ in our tests."], "values": {"refractive_index_at_long_wavelengths": 1.57, "electronic_permittivity": 2.47, "refractive_index_at_589_nm": 1.59, "refractive_index_at_589_nm_by_polarisation": {"along a": 1.57, "along b": 1.61, "along c": 1.58}, "birefringence_at_long_wavelengths": 0.035, "birefringence_at_589_nm": 0.04, "abbe_number": 48, "onset_of_direct_absorption_at_1_per_μm_eV": 6.87, "onset_above_band_gap_eV": 0.15, "onset_of_direct_absorption_at_10_per_μm_eV": 7.23, "direct_absorption_at_589_nm_per_μm": 0, "efficiency_of_an_ideal_solar_cell_0.5_μm_thick_by_direct_absorption_percent": 0.0}, "structure": {"cell": {"a": 6.732, "b": 5.005, "c": 7.13}, "sites": [["As", "4a", 0.2067, 0.0428, 0], ["F", "4a", 0.0605, 0.4093, 0.4472], ["F", "4a", 0.1882, 0.8223, 0.6103], ["F", "4a", 0.1881, 0.8727, 0.2136]], "relaxed_in": "r²SCAN+rVV10", "starting_structure": "a calculated one from the Materials Project"}, "ground_state": {"method": "r²SCAN+rVV10", "program": "dft", "energy_above_hull_meV_per_atom": 0, "magnetic_order": "none"}, "notes_on_the_results": {"notes": ["Every transition is moved up by 1.01 eV, which makes the least direct gap 6.84 eV, as in HSE06. The band gap in HSE06 is 6.71 eV, and without phonons nothing is absorbed between the two.", "The transition across r²SCAN+rVV10's least direct gap, at Γ, is weak: its Kane energy 2|p|²/m is 0.75 eV, as a mean over polarisations (0.00 along a, 2.2 along b and 0.00 along c). The first transition at that point whose mean Kane energy is 1 eV or more lies 0.52 eV higher.", "Some polarisation reaches 1 per μm at 6.84 eV, and at 7.22 eV all of them do, a spread of 0.39 eV. By axis, it is first reached at 7.22 eV along a, 6.84 eV along b and 6.98 eV along c.", "Up to 14 eV, the mean ε₂, smoothed by 0.1 eV, has peaks of 4.0 at 7.6 eV, 2.1 at 9.4 eV, 2.5 at 10.5 eV and 2.6 at 12.1 eV."]}, "run_times": {"this_property": ["HSE06 single point with band energies (16 atoms, 36 k-points, bands at 6 k-points): 25 s on 16 vCPUs (AMD EPYC).", "r²SCAN+rVV10 single point with independent-particle optics (16 atoms, 72 k-points, 36-point k-mesh for the optics, 127 bands, k·p interpolation between the k-points): 56 s on 4 vCPUs (AMD EPYC).", "r²SCAN+rVV10 single point with independent-particle optics (16 atoms, 72 k-points, 1 k-point for the optics, 35 empty bands): 36 s on 4 vCPUs (AMD EPYC).", "Together these used 13 vCPU-minutes."]}}